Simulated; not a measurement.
{"formula": "MoCrP", "space_group": "Pnma", "property": "magnetic ordering temperature, exchange couplings and magnons", "method": {"name": "r²SCAN linear response, with a classical Monte Carlo", "program": "The DFT code and UppASD 6.0.2"}, "notes": ["The spins are turned slightly, with all the electrons free to relax, and the energy is mapped on E = −Σ J e·e over pairs of unit vectors, so a positive J favours parallel spins.", "The Curie–Weiss temperature is much rougher than an ordering temperature, and can have the wrong sign where couplings compete.", "A coupling's neighbours are the number of such pairs that an atom of its first site has, on average.", "The remaining notes are on the crystal's structure and ground state.", "r²SCAN puts the magnetic metals Cr, Fe and Co too low in energy beside many of their compounds, so one that has been made can seem unstable, most of all where that element is among its competing phases.", "r²SCAN can give a metal moments that are too large, or that the real one lacks, and can choose the wrong order."], "caution": "Some of these results are doubtful; see the notes after them.", "structure": {"cell": {"a": 6.208, "b": 3.452, "c": 7.257}, "sites": [["Mo", "4c", 0.0325, 0.25, 0.1665], ["Cr", "4c", 0.137, 0.25, 0.5562], ["P", "4c", 0.2589, 0.25, 0.865]], "relaxed_in": "r²SCAN", "starting_structure": "a calculated one from the Alexandria database"}, "values": {"neel_temperature_K": 454, "mean_field_temperature_K": 606, "curie_weiss_temperature_K": 139, "model_keeps_the_order": true, "magnon_bandwidth_meV": 256, "fastest_magnon_speed_km_per_s": 44, "slowest_magnon_speed_km_per_s": 24, "mean_spins_with_what_they_induce_μB": {"Cr": 1.89}, "chief_couplings": [{"pair": "Cr–Cr", "distance_Å": 2.56, "neighbours": 2, "spins": "opposed", "J_meV": -9.1}, {"pair": "Cr–Cr", "distance_Å": 3.45, "neighbours": 2, "spins": "parallel", "J_meV": 27.6}, {"pair": "Cr–Cr", "distance_Å": 4.19, "neighbours": 2, "spins": "opposed", "J_meV": -1.5}, {"pair": "Cr–Cr", "distance_Å": 4.26, "neighbours": 4, "spins": "parallel", "J_meV": 14.3}, {"pair": "Cr–Cr", "distance_Å": 4.9, "neighbours": 2, "spins": "opposed", "J_meV": -6.6}, {"pair": "Cr–Cr", "distance_Å": 5.43, "neighbours": 2, "spins": "opposed", "J_meV": 8.3}, {"pair": "Cr–Cr", "distance_Å": 5.43, "neighbours": 4, "spins": "opposed", "J_meV": -5.3}, {"pair": "Cr–Cr", "distance_Å": 6.48, "neighbours": 4, "spins": "parallel", "J_meV": -6.7}, {"pair": "Cr–Cr", "distance_Å": 6.91, "neighbours": 2, "spins": "opposed", "J_meV": -9.4}, {"pair": "Cr–Cr", "distance_Å": 6.91, "neighbours": 2, "spins": "parallel", "J_meV": 2.0}]}, "ground_state": {"method": "r²SCAN", "program": "dft", "energy_above_hull_meV_per_atom": 52, "magnetic_order": "antiferromagnetic"}, "notes_on_the_results": {"notes": ["In this calculation it is a metal.", "All of one atom's couplings add up to: Cr +157 meV. In such a sum each counts as positive where it favours this order. The model fades them out between 12 and 24 Å, and each sum is of the faded ones, though the chief couplings are given whole. In the model, parallel spins lie 60 meV per spin above this order, with the structure held.", "In the model this order is stable against every small turn, so no spiral, canting or other order lies lower.", "Couplings that oppose this order cancel 42% of those that favour it. The Monte Carlo's figure is sensitive to errors in that share.", "The magnons are from linear spin-wave theory without anisotropy. The higher magnons would be broadened by the electrons' spin flips.", "The response is on a k-mesh of 576 points, with a smearing of 0.1 eV.", "A metal's distant couplings converge slowly. In our test on 142 metals of up to 16 atoms, by the force theorem, a k-mesh 1.5 times as fine, with the couplings faded out by 36 Å, changed the mean-field temperature by a median 1%. It changed those stiffnesses and magnon speeds that we would give as values by a median 3%, and one in ten by over 14%, and it reversed the order's stability against small turns in 9 of the metals.", "The remaining notes are on the crystal's structure and ground state.", "Against the structure on which the magnetic orders were first compared, the lowest one's relaxation shifts atoms by up to 0.06 Å."]}, "run_times": {"this_property": ["r²SCAN single point (12 atoms, 108 k-points, spin-polarised, light settings): 27 s on 4 vCPUs (Intel Xeon).", "r²SCAN single point with exchange couplings (12 atoms, 576 k-points, spin-polarised): 20 min on 16 vCPUs (Intel Xeon).", "UppASD, classical Heisenberg Monte Carlo temperature scan with the model's ground state and spin waves (4 spins and 2,996 couplings per cell, supercells of some thousands of spins): 6.1 min on 4 vCPUs (AMD EPYC).", "Together these used 5.8 vCPU-hours."]}}